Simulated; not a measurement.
{"formula": "K3Br2Cl", "space_group": "P-3m1", "property": "Bader charges", "method": {"name": "r²SCAN+rVV10, with Bader's analysis of the density", "program": "our DFT code", "known_error": "In our tests on over 100 crystals, our DFT code's and VASP's mean charges of an element differed by 0.01 e in the median, and by about 0.3 e at most, in perchlorates, where our DFT code's match a calculation with all the electrons."}, "notes": ["A Bader charge is not an oxidation state: in a salt it's usually smaller, and in an alloy it also counts how the atoms share the space.", "Our own script averages the atoms' charges, and gives any maximum of the density on a bond between two like atoms of a non-metal or metalloid to those atoms.", "The remaining notes are on the crystal's structure and ground state.", "The gap of a halide in r²SCAN+rVV10 is typically 25 to 35% too narrow, by our tests."], "structure": {"cell": {"a": 4.551, "c": 11.153}, "sites": [["K", "1a", 0, 0, 0], ["K", "2d", "1/3", "2/3", 0.3444], ["Br", "2d", "1/3", "2/3", 0.8277], ["Cl", "1b", 0, 0, 0.5]], "relaxed_in": "r²SCAN+rVV10", "starting_structure": "a calculated one from the Open Quantum Materials Database"}, "values": {"mean_charges_e": {"K": 0.84, "Br": -0.83, "Cl": -0.86}, "mean_basin_volumes_Å3": {"K": 21.7, "Br": 47.2, "Cl": 40.4}}, "ground_state": {"method": "r²SCAN+rVV10", "program": "our DFT code", "energy_above_hull_meV_per_atom": 2, "magnetic_order": "none"}, "run_times": {"this_property": ["Our DFT code, r²SCAN+rVV10 single point with Bader charges (6 atoms, 243 k-points): 6 s on 4 vCPUs (AMD EPYC)."]}}